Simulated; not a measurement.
{"series": "Core levels of the products of the adsorption of compounds of Zr on hydroxylated monoclinic HfO₂(-111), with 2.3 terminal OH and 2.3 bridging OH per nm²", "what_changes": "the ligands", "about": "These values are gathered from the members' own records, and the series may have further members that aren't given here. A pair of members is compared in the methods that have both. The methods disagree on it if two put it in opposite orders, each by more than any stated margin, and it's otherwise too close to tell if one is within that margin. Signs are counted likewise. A percentage is null where the mean size is within the margin. Agreement between methods doesn't show that they're right.", "quantities": [{"quantity": "Zr 3d5/2 binding energy from the clean face's vacuum level, in eV", "methods_and_checks": ["Plane-wave PAW DFT in VASP 6.6.1, as the difference of total energies with and without a core hole, corrected on a surface for the hole's periodic images. Each functional takes the same structure, which r²SCAN+rVV10 in our DFT code relaxed, mostly from a learned potential's proposal. Each element's binding energies are tied to one measured line, so the functionals' agreement on their size shows little, and it's their changes between members that test them. The runs have a frozen core, and on our test molecules r²SCAN's 2p shifts of Al, Si, P and S were on average 6 to 7% larger than all-electron PySCF's, by up to 0.6 eV, and some metals' were off by as large a share or more. A small shift whose initial- and final-state parts nearly cancel can be off by a larger one. A member with unlike atoms of an element gives the sort that its note names. Unless the quantity names an element, that atom can be of another element from one member to the next, as the one that binds comes first. Outside metals each face has its own zero, its vacuum level, so a change of binding energy between faces includes that of their potentials, and spectra wouldn't show it as it stands. Members can differ in their site and coverage, and their own records have the known errors."], "members": [{"member": "ZrCl4", "note": "3d5/2 of Zr in Cl3Zr, bonded to 3 Cl, and to 3 O of the surface; its sort is unchecked against measurements", "r²SCAN": 187.19, "HSE06": 187.23, "PBEsol": 186.79}, {"member": "Zr(NMe2)4", "note": "3d5/2 of Zr in C6H18N3Zr, bonded to 3 N, and to 2 O of the surface; its sort is unchecked against measurements", "r²SCAN": 185.76, "HSE06": 185.78, "PBEsol": 185.46}], "agreement": {"margin": 0.1, "all methods": {"on_each_member's_sign": {"agree": 2, "disagree": 0}, "on_each_pair's_order": {"agree": 1, "disagree": 0}}, "HSE06 against r²SCAN": {"on_each_member's_sign": {"agree": 2, "disagree": 0}, "on_each_pair's_order": {"agree": 1, "disagree": 0}, "mean_difference": 0.03, "mean_absolute_difference_as_percent_of_the_mean_size": 0.0, "mean_absolute_difference_in_changes_between_members_as_percent_of_their_mean_size": 1.4}, "PBEsol against r²SCAN": {"on_each_member's_sign": {"agree": 2, "disagree": 0}, "on_each_pair's_order": {"agree": 1, "disagree": 0}, "mean_difference": -0.35, "mean_absolute_difference_as_percent_of_the_mean_size": 0.2, "mean_absolute_difference_in_changes_between_members_as_percent_of_their_mean_size": 7.0}}}, {"quantity": "shift of the named atom's line from the free molecule's, in eV", "methods_and_checks": ["Plane-wave PAW DFT in VASP 6.6.1, as the difference of total energies with and without a core hole, corrected on a surface for the hole's periodic images. Each functional takes the same structure, which r²SCAN+rVV10 in our DFT code relaxed, mostly from a learned potential's proposal. Each element's binding energies are tied to one measured line, so the functionals' agreement on their size shows little, and it's their changes between members that test them. The runs have a frozen core, and on our test molecules r²SCAN's 2p shifts of Al, Si, P and S were on average 6 to 7% larger than all-electron PySCF's, by up to 0.6 eV, and some metals' were off by as large a share or more. A small shift whose initial- and final-state parts nearly cancel can be off by a larger one. A member with unlike atoms of an element gives the sort that its note names. Unless the quantity names an element, that atom can be of another element from one member to the next, as the one that binds comes first. Outside metals each face has its own zero, its vacuum level, so a change of binding energy between faces includes that of their potentials, and spectra wouldn't show it as it stands. Members can differ in their site and coverage, and their own records have the known errors."], "members": [{"member": "ZrCl4", "note": "3d5/2 of Zr in Cl3Zr, bonded to 3 Cl, and to 3 O of the surface; counted from free ZrCl4's Zr bonded to 4 Cl; its sort is unchecked against measurements", "r²SCAN": -2.16, "HSE06": -2.12, "PBEsol": -2.17}, {"member": "Zr(NMe2)4", "note": "3d5/2 of Zr in C6H18N3Zr, bonded to 3 N, and to 2 O of the surface; counted from free Zr(NMe2)4's Zr bonded to 4 N; its sort is unchecked against measurements", "r²SCAN": 0.55, "HSE06": 0.56, "PBEsol": 0.53}], "agreement": {"margin": 0.1, "all methods": {"on_each_member's_sign": {"agree": 2, "disagree": 0}, "on_each_pair's_order": {"agree": 1, "disagree": 0}}, "HSE06 against r²SCAN": {"on_each_member's_sign": {"agree": 2, "disagree": 0}, "on_each_pair's_order": {"agree": 1, "disagree": 0}, "mean_difference": 0.025, "mean_absolute_difference_as_percent_of_the_mean_size": 1.8, "mean_absolute_difference_in_changes_between_members_as_percent_of_their_mean_size": 1.1}, "PBEsol against r²SCAN": {"on_each_member's_sign": {"agree": 2, "disagree": 0}, "on_each_pair's_order": {"agree": 1, "disagree": 0}, "mean_difference": -0.015, "mean_absolute_difference_as_percent_of_the_mean_size": 1.1, "mean_absolute_difference_in_changes_between_members_as_percent_of_their_mean_size": 0.4}}}, {"quantity": "shift from the substrate's own line, of a surface atom that the species has changed, in eV", "methods_and_checks": ["Plane-wave PAW DFT in VASP 6.6.1, as the difference of total energies with and without a core hole, corrected on a surface for the hole's periodic images. Each functional takes the same structure, which r²SCAN+rVV10 in our DFT code relaxed, mostly from a learned potential's proposal. Each element's binding energies are tied to one measured line, so the functionals' agreement on their size shows little, and it's their changes between members that test them. The runs have a frozen core, and on our test molecules r²SCAN's 2p shifts of Al, Si, P and S were on average 6 to 7% larger than all-electron PySCF's, by up to 0.6 eV, and some metals' were off by as large a share or more. A small shift whose initial- and final-state parts nearly cancel can be off by a larger one. A member with unlike atoms of an element gives the sort that its note names. Unless the quantity names an element, that atom can be of another element from one member to the next, as the one that binds comes first. Outside metals each face has its own zero, its vacuum level, so a change of binding energy between faces includes that of their potentials, and spectra wouldn't show it as it stands. Members can differ in their site and coverage, and their own records have the known errors."], "members": [{"member": "ZrCl4", "note": "4f7/2 of surface Hf bonded to 6 O, and to Cl of the species; its sort is unchecked against measurements", "r²SCAN": 0.09, "HSE06": 0.1, "PBEsol": 0.08}, {"member": "Zr(NMe2)4", "note": "4f7/2 of surface Hf bonded to 6 O, and to N of the species; its sort is unchecked against measurements", "r²SCAN": -0.05, "HSE06": -0.02, "PBEsol": -0.07}], "agreement": {"margin": 0.1, "all methods": {"on_each_member's_sign": {"agree": 0, "disagree": 0, "too_close_to_tell": 2}, "on_each_pair's_order": {"agree": 1, "disagree": 0}}, "HSE06 against r²SCAN": {"on_each_member's_sign": {"agree": 0, "disagree": 0, "too_close_to_tell": 2}, "on_each_pair's_order": {"agree": 1, "disagree": 0}, "mean_difference": 0.02, "mean_absolute_difference_as_percent_of_the_mean_size": null, "mean_absolute_difference_in_changes_between_members_as_percent_of_their_mean_size": 14.3}, "PBEsol against r²SCAN": {"on_each_member's_sign": {"agree": 0, "disagree": 0, "too_close_to_tell": 2}, "on_each_pair's_order": {"agree": 1, "disagree": 0}, "mean_difference": -0.015, "mean_absolute_difference_as_percent_of_the_mean_size": null, "mean_absolute_difference_in_changes_between_members_as_percent_of_their_mean_size": 7.1}}}]}